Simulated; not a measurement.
{"formula": "Ba2YInTe5", "space_group": "Cmc2_1", "property": "formation and cohesive energy", "units": {"formation energy": "eV per atom", "cohesive energy": "eV per atom"}, "notes": ["The measured volume is a single paper's, mostly at room temperature, and other papers' can differ from it by 1 or 2%.", "These energies are for 0 K, without zero-point motion, and without spin–orbit coupling unless their method names it.", "The starting structure is a measured one from the Crystallography Open Database, with 18 atoms in the primitive cell.", "A method without structure_from relaxed the crystal itself. Its time sums all of its runs on this crystal, with any search of magnetic orders. A method with structure_from starts from that ground state, whose runs its time leaves out, and so does one with relaxed_again_from, which then relaxes the crystal by its own method. Runs on elements and free atoms, which many crystals share, are mostly left out too. Machines differ, so like runs' times can differ severalfold. K-points are counted before symmetry."], "calculated": {"the local density approximation": [{"method": "LDA", "program": "our DFT code", "notes": ["Its PAW files were made for PBE, and in tests two programs' LDA formation energies typically differed by 0.01 eV per atom, and by 0.02 in oxides."], "values": {"formation energy": -1.33}, "volume_above_measured_percent": -4.9, "vCPU_hours": 0.47, "longest_run": "Our DFT code, LDA single point (18 atoms, 20 k-points, spin-polarised): 54 s on 4 vCPUs (AMD EPYC)"}], "GGAs": [{"method": "BLYP", "program": "our DFT code", "values": {"formation energy": -1.396}, "volume_above_measured_percent": 14.0, "vCPU_hours": 1.1, "longest_run": "Our DFT code, BLYP single point with band energies (18 atoms, 40 k-points, bands at 66 k-points): 2.5 min on 16 vCPUs (Intel Xeon)"}, {"method": "PBE", "program": "VASP 6.6.1", "values": {"formation energy": -1.323}, "volume_above_measured_percent": 5.2}, {"method": "PBE", "program": "our DFT code", "values": {"formation energy": -1.326}, "volume_above_measured_percent": 5.1, "vCPU_hours": 0.67, "longest_run": "Our DFT code, PBE single point (18 atoms, 20 k-points, spin-polarised): 58 s on 4 vCPUs (AMD EPYC)"}, {"method": "PBEsol", "program": "our DFT code", "values": {"formation energy": -1.312}, "volume_above_measured_percent": -1.6, "vCPU_hours": 0.54, "longest_run": "Our DFT code, PBEsol single point (18 atoms, 20 k-points, spin-polarised): 61 s on 4 vCPUs (AMD EPYC)"}, {"method": "PBEsol", "program": "VASP 6.6.1", "values": {"formation energy": -1.309}, "volume_above_measured_percent": -1.5}, {"method": "revPBE", "program": "our DFT code", "values": {"formation energy": -1.33}, "volume_above_measured_percent": 9.4, "vCPU_hours": 0.68, "longest_run": "Our DFT code, revPBE single point (18 atoms, 20 k-points, spin-polarised): 56 s on 4 vCPUs (AMD EPYC)"}, {"method": "RPBE", "program": "our DFT code", "values": {"formation energy": -1.318}, "volume_above_measured_percent": 11.0, "vCPU_hours": 0.63, "longest_run": "Our DFT code, RPBE single point (18 atoms, 20 k-points, spin-polarised): 54 s on 4 vCPUs (AMD EPYC)"}], "GGAs with dispersion forces": [{"method": "BEEF-vdW", "program": "VASP 6.6.1", "values": {"formation energy": -1.347}, "volume_above_measured_percent": 7.7}, {"method": "optB86b-vdW", "program": "VASP 6.6.1", "values": {"formation energy": -1.352}, "volume_above_measured_percent": 0.9}, {"method": "PBE+D3", "program": "our DFT code", "values": {"formation energy": -1.324}, "volume_above_measured_percent": -0.7, "vCPU_hours": 0.69, "longest_run": "Our DFT code, PBE+D3 single point (18 atoms, 20 k-points, spin-polarised): 57 s on 4 vCPUs (AMD EPYC)", "notes_on_the_results": {"notes": ["Its formation energy is from bcc Ba (space group Im-3m), hcp Y (space group P6_3/mmc), fcc In (space group Fm-3m, not its usual form) and trigonal Te (space group P3_121)."]}}, {"method": "rev-vdW-DF2", "program": "VASP 6.6.1", "values": {"formation energy": -1.344}, "volume_above_measured_percent": 1.3}, {"method": "revPBE+D3", "program": "our DFT code", "values": {"formation energy": -1.314}, "volume_above_measured_percent": -1.9, "vCPU_hours": 0.56, "longest_run": "Our DFT code, revPBE+D3 single point (18 atoms, 20 k-points, spin-polarised): 60 s on 4 vCPUs (AMD EPYC)", "notes_on_the_results": {"notes": ["Its formation energy is from bcc Ba (space group Im-3m), hcp Y (space group P6_3/mmc), fcc In (space group Fm-3m, not its usual form) and trigonal Te (space group P3_121)."]}}, {"method": "rVV10", "program": "VASP 6.6.1", "values": {"formation energy": -1.312}, "volume_above_measured_percent": 5.3, "notes_on_the_results": {"notes": ["Its formation energy is from bcc Ba (space group Im-3m), hcp Y (space group P6_3/mmc), fcc In (space group Fm-3m, not its usual form) and trigonal Te (space group P3_121)."]}}, {"method": "vdW-DF-cx", "program": "VASP 6.6.1", "values": {"formation energy": -1.34}, "volume_above_measured_percent": -1.0}, {"method": "vdW-DF2", "program": "VASP 6.6.1", "values": {"formation energy": -1.379}, "volume_above_measured_percent": 13.8}, {"method": "vdW-DF3-opt2", "program": "VASP 6.6.1", "values": {"formation energy": -1.34}, "volume_above_measured_percent": 0.5}], "meta-GGAs": [{"method": "LAK", "program": "VASP 6.6.1", "values": {"formation energy": -1.475}, "volume_above_measured_percent": 10.6, "notes_on_the_results": {"notes": ["Its formation energy is from bcc Ba (space group Im-3m), hcp Y (space group P6_3/mmc, ferromagnetic in LAK, unlike the real metal), tetragonal In (space group I4/mmm) and trigonal Te (space group P3_121)."]}}, {"method": "MS2", "program": "VASP 6.6.1", "values": {"formation energy": -1.407}, "volume_above_measured_percent": 2.6, "notes_on_the_results": {"notes": ["Its formation energy is from bcc Ba (space group Im-3m), hcp Y (space group P6_3/mmc, ferromagnetic in MS2, unlike the real metal), tetragonal In (space group I4/mmm) and trigonal Te (space group P3_121)."]}}, {"method": "revTPSS", "program": "VASP 6.6.1", "notes": ["In our tests this functional took one or more elements, which it isn't run on, to energies that seem too low by over 0.1 eV per atom. A compound could do the same."], "values": {"formation energy": -1.399}, "volume_above_measured_percent": 2.1}, {"method": "r²SCAN", "program": "our DFT code", "values": {"formation energy": -1.576, "cohesive energy": 4.01}, "volume_above_measured_percent": 4.8, "vCPU_hours": 0.7, "longest_run": "Our DFT code, r²SCAN relaxation (18 atoms, 20 k-points, 8 steps): 61 s on 16 vCPUs (Intel Xeon)", "notes_on_the_results": {"notes": ["Its formation energy is from bcc Ba (space group Im-3m), hcp Y (space group P6_3/mmc, ferromagnetic in r²SCAN, unlike the real metal; the moments lower it by about 40 meV per atom), tetragonal In (space group I4/mmm) and trigonal Te (space group P3_121)."]}}, {"method": "r²SCAN", "program": "VASP 6.6.1", "values": {"formation energy": -1.576, "cohesive energy": 4.01}, "volume_above_measured_percent": 4.9, "notes_on_the_results": {"notes": ["Its formation energy is from bcc Ba (space group Im-3m), hcp Y (space group P6_3/mmc, ferromagnetic in r²SCAN, unlike the real metal; the moments lower it by about 40 meV per atom), tetragonal In (space group I4/mmm) and trigonal Te (space group P3_121)."]}}, {"method": "r²SCAN", "program": "ABINIT 10.8.3", "values": {"formation energy": -1.565}, "volume_above_measured_percent": 5.3, "notes_on_the_results": {"notes": ["Its formation energy is from bcc Ba (space group Im-3m), hcp Y (space group P6_3/mmc, ferromagnetic in r²SCAN, unlike the real metal; the moments lower it by about 40 meV per atom), fcc In (space group Fm-3m) and trigonal Te (space group P3_121)."]}}, {"method": "r²SCAN+D3", "program": "our DFT code", "values": {"formation energy": -1.58}, "volume_above_measured_percent": 2.2, "vCPU_hours": 0.46, "longest_run": "Our DFT code, r²SCAN+D3 single point (18 atoms, 20 k-points, spin-polarised): 70 s on 4 vCPUs (AMD EPYC)", "notes_on_the_results": {"notes": ["Its formation energy is from bcc Ba (space group Im-3m), hcp Y (space group P6_3/mmc, ferromagnetic in r²SCAN+D3, unlike the real metal; the moments lower it by about 40 meV per atom), fcc In (space group Fm-3m, not its usual form) and trigonal Te (space group P3_121)."]}}, {"method": "r²SCAN+D4", "program": "our DFT code", "values": {"formation energy": -1.576}, "volume_above_measured_percent": 3.1, "vCPU_hours": 0.53, "longest_run": "Our DFT code, r²SCAN+D4 single point (18 atoms, 20 k-points, spin-polarised): 67 s on 4 vCPUs (AMD EPYC)", "notes_on_the_results": {"notes": ["Its formation energy is from bcc Ba (space group Im-3m), hcp Y (space group P6_3/mmc, ferromagnetic in r²SCAN+D4, unlike the real metal; the moments lower it by about 40 meV per atom), fcc In (space group Fm-3m, not its usual form) and trigonal Te (space group P3_121)."]}}, {"method": "r²SCAN+rVV10", "program": "our DFT code", "values": {"formation energy": -1.572, "cohesive energy": 4.23}, "volume_above_measured_percent": 2.1, "vCPU_hours": 0.5, "longest_run": "Our DFT code, r²SCAN+rVV10 relaxation (18 atoms, 81 k-points, 4 steps): 2.9 min on 4 vCPUs (Intel Xeon Platinum 8488C)", "notes_on_the_results": {"notes": ["Its formation energy is from bcc Ba (space group Im-3m), hcp Y (space group P6_3/mmc, ferromagnetic in r²SCAN+rVV10, unlike the real metal; the moments lower it by about 40 meV per atom), fcc In (space group Fm-3m) and trigonal Te (space group P3_121)."]}}, {"method": "SCAN", "program": "VASP 6.6.1", "values": {"formation energy": -1.495}, "volume_above_measured_percent": 4.2, "notes_on_the_results": {"notes": ["Its formation energy is from bcc Ba (space group Im-3m), hcp Y (space group P6_3/mmc, ferromagnetic in SCAN, unlike the real metal), tetragonal In (space group I4/mmm) and trigonal Te (space group P3_121)."]}}, {"method": "r²SCAN+rVV10, corrected for spin–orbit coupling", "program": "our DFT code", "structure_from": "r²SCAN+rVV10", "spin_orbit_shift_from": {"formation energy": "r²SCAN+rVV10+SOC in our DFT code"}, "values": {"formation energy": -1.565}, "vCPU_hours": 0.089, "H100_GPU_hours": 0.0014, "longest_run": "Our DFT code, r²SCAN+rVV10+SOC single point with band energies (18 atoms, 10 k-points, bands at 8 k-points): 80 s on 4 vCPUs (AMD EPYC 9R45)", "notes_on_the_results": {"notes": ["Its formation energy is from bcc Ba (space group Im-3m), hcp Y (space group P6_3/mmc, ferromagnetic in r²SCAN+rVV10, unlike the real metal; the moments lower it by about 40 meV per atom), fcc In (space group Fm-3m) and trigonal Te (space group P3_121)."]}}, {"method": "r²SCAN, corrected for spin–orbit coupling", "program": "our DFT code", "structure_from": "r²SCAN", "spin_orbit_shift_from": {"formation energy": "r²SCAN+SOC in our DFT code"}, "values": {"formation energy": -1.569}, "vCPU_hours": 0.32, "longest_run": "Our DFT code, r²SCAN+SOC single point with band energies (18 atoms, 10 k-points, with a search for the band edges over many further k-points): 42 s on 16 vCPUs (Intel Xeon)", "notes_on_the_results": {"notes": ["Its formation energy is from bcc Ba (space group Im-3m), hcp Y (space group P6_3/mmc, ferromagnetic in r²SCAN, unlike the real metal; the moments lower it by about 40 meV per atom), tetragonal In (space group I4/mmm) and trigonal Te (space group P3_121)."]}}], "hybrid functionals": [{"method": "B3LYP", "program": "our DFT code", "values": {"formation energy": -1.581}, "volume_above_measured_percent": 11.3, "vCPU_hours": 1.7, "longest_run": "Our DFT code, B3LYP relaxation (18 atoms, 10 k-points, 8 steps): 63 s on 32 vCPUs (AMD EPYC)", "notes_on_the_results": {"notes": ["Its formation energy is from bcc Ba (space group Im-3m), hcp Y (space group P6_3/mmc, antiferromagnetic in the lowest state that our search found in B3LYP, unlike the real metal), tetragonal In (space group I4/mmm) and trigonal Te (space group P3_121)."]}}, {"method": "HSE06", "program": "our DFT code", "values": {"formation energy": -1.532}, "volume_above_measured_percent": 4.0, "vCPU_hours": 1.7, "longest_run": "Our DFT code, HSE06 relaxation (18 atoms, 10 k-points, 6 steps): 66 s on 32 vCPUs (AMD EPYC)", "notes_on_the_results": {"notes": ["Its formation energy is from bcc Ba (space group Im-3m), hcp Y (space group P6_3/mmc, ferromagnetic in the lowest state that our search found in HSE06, unlike the real metal; the moments lower it by about 50 meV per atom), tetragonal In (space group I4/mmm) and trigonal Te (space group P3_121)."]}}, {"method": "HSE06", "program": "VASP 6.6.1", "values": {"formation energy": -1.533}, "volume_above_measured_percent": 3.8, "notes_on_the_results": {"notes": ["Its formation energy is from bcc Ba (space group Im-3m), hcp Y (space group P6_3/mmc, ferromagnetic in the lowest state that our search found in HSE06, unlike the real metal; the moments lower it by about 50 meV per atom), tetragonal In (space group I4/mmm) and trigonal Te (space group P3_121)."]}}, {"method": "HSE06+D3", "program": "our DFT code", "values": {"formation energy": -1.562}, "volume_above_measured_percent": -3.7, "vCPU_hours": 1.5, "longest_run": "Our DFT code, r²SCAN+rVV10 relaxation (18 atoms, 81 k-points, 4 steps): 2.9 min on 4 vCPUs (Intel Xeon Platinum 8488C)", "notes_on_the_results": {"notes": ["Its formation energy is from bcc Ba (space group Im-3m), hcp Y (space group P6_3/mmc, antiferromagnetic in the lowest state that our search found in HSE06+D3, unlike the real metal), fcc In (space group Fm-3m, not its usual form) and trigonal Te (space group P3_121)."]}}, {"method": "HSEsol", "program": "our DFT code", "values": {"formation energy": -1.534}, "volume_above_measured_percent": -0.5, "vCPU_hours": 5.9, "longest_run": "Our DFT code, HSEsol relaxation (18 atoms, 10 k-points, 7 steps): 6.8 min on 32 vCPUs (AMD EPYC)", "notes_on_the_results": {"notes": ["Its formation energy is from bcc Ba (space group Im-3m), hcp Y (space group P6_3/mmc, ferromagnetic in the lowest state that our search found in HSEsol, unlike the real metal), tetragonal In (space group I4/mmm) and trigonal Te (space group P3_121)."]}}, {"method": "PBE0", "program": "our DFT code", "values": {"formation energy": -1.559}, "volume_above_measured_percent": 4.0, "vCPU_hours": 1.9, "longest_run": "Our DFT code, PBE0 relaxation (18 atoms, 10 k-points, 5 steps): 80 s on 32 vCPUs (AMD EPYC)", "notes_on_the_results": {"notes": ["Its formation energy is from bcc Ba (space group Im-3m), hcp Y (space group P6_3/mmc, ferromagnetic in the lowest state that our search found in PBE0, unlike the real metal), tetragonal In (space group I4/mmm) and trigonal Te (space group P3_121)."]}}, {"method": "r²SCAN0", "program": "our DFT code", "values": {"formation energy": -1.708}, "volume_above_measured_percent": 4.1, "vCPU_hours": 1.6, "longest_run": "Our DFT code, r²SCAN relaxation (18 atoms, 20 k-points, 8 steps): 61 s on 16 vCPUs (Intel Xeon)", "notes_on_the_results": {"notes": ["Its formation energy is from bcc Ba (space group Im-3m), hcp Y (space group P6_3/mmc, antiferromagnetic in the lowest state that our search found in r²SCAN0, unlike the real metal), tetragonal In (space group I4/mmm) and trigonal Te (space group P3_121)."]}}, {"method": "r²SCANh", "program": "our DFT code", "values": {"formation energy": -1.633}, "volume_above_measured_percent": 4.6, "vCPU_hours": 1.3, "longest_run": "Our DFT code, r²SCAN relaxation (18 atoms, 20 k-points, 8 steps): 61 s on 16 vCPUs (Intel Xeon)", "notes_on_the_results": {"notes": ["Its formation energy is from bcc Ba (space group Im-3m), hcp Y (space group P6_3/mmc, ferromagnetic in the lowest state that our search found in r²SCANh, unlike the real metal; the moments lower it by about 75 meV per atom), tetragonal In (space group I4/mmm) and trigonal Te (space group P3_121)."]}}, {"method": "HSE06, corrected for spin–orbit coupling", "program": "our DFT code", "structure_from": "HSE06", "spin_orbit_shift_from": {"formation energy": "r²SCAN+SOC in our DFT code"}, "values": {"formation energy": -1.525}, "vCPU_hours": 1.2, "longest_run": "Our DFT code, HSE06+SOC single point (18 atoms, 10 k-points): 78 s on 32 vCPUs (AMD EPYC)", "notes_on_the_results": {"notes": ["Its formation energy is from bcc Ba (space group Im-3m), hcp Y (space group P6_3/mmc, ferromagnetic in the lowest state that our search found in HSE06, unlike the real metal; the moments lower it by about 50 meV per atom), tetragonal In (space group I4/mmm) and trigonal Te (space group P3_121)."]}}]}, "without_a_value": [{"methods": ["AM05 in VASP"], "why": "Our set-up doesn't run it."}, {"methods": ["optB88-vdW in VASP"], "why": "Our set-up doesn't run it."}, {"methods": ["r²SCAN-L in VASP"], "why": "Our set-up doesn't run it."}, {"methods": ["OFR2 in VASP"], "why": "Our set-up doesn't run it."}]}